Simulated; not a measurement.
{"formula": "MgTh8S17", "space_group": "C2/m", "property": "relaxed structure and formation energy", "method": {"name": "r²SCAN", "program": "our DFT code", "known_error": "On compounds other than oxides and halides in our tests, it missed measured formation enthalpies by 0.06 eV per atom and volumes by 1.6% on average. Its competing phases and elements may have used any of our builds. Put on one zero, their energies agreed within 0.13 meV per atom in nine of ten, but about one magnetic run in fifty ended in another state."}, "notes": ["A learned potential took the relaxation's first steps, and DFT finished it. No distortion of lower symmetry was looked for, except any that an order of spins or orbitals brings, so the crystal may be unstable against one.", "The values with spin–orbit coupling rest on a further run, with no atom moved. All the others leave it out. In our tests on ThN and ThTe, the coupling raised the formation energy by 0.01 eV per atom in our DFT code, but by 0.06 and 0.03 in VASP.", "The hull is built from a list of measured and predicted phases of these elements, in the same method. Most of those were relaxed by a learned potential and then loosely by DFT, which in a few left the potential's cell as it was.", "In our tests the cohesive energies of Th to Cm missed by up to 1 eV per atom.", "A label such as Th1 counts that element's sites, in the structure's order.", "The formation energy is relative to hcp Mg, fcc Th and orthorhombic S₈.", "Our list of phases has no other structure of this formula, so none was compared.", "Thorium has no stable isotope, so this crystal is radioactive.", "The gap in r²SCAN is typically 20 to 30% too narrow, by our tests."], "structure": {"cell": {"a": 13.757, "b": 8.664, "c": 10.812, "beta": 101.26}, "sites": [["Mg", "2a", 0, 0, 0], ["Th", "4i", 0.2053, 0, 0.4549], ["Th", "4i", 0.3136, 0, 0.9755], ["Th", "8j", 0.056, 0.2448, 0.7048], ["S", "2c", 0, 0, 0.5], ["S", "4i", 0.0603, 0, 0.2298], ["S", "4i", 0.2062, 0, 0.7188], ["S", "4i", 0.3053, 0, 0.2454], ["S", "4i", 0.4773, 0, 0.8308], ["S", "8j", 0.1273, 0.3029, 0.4708], ["S", "8j", 0.1344, 0.1942, 0.9637]], "relaxed_in": "r²SCAN", "before_relaxation": {"source": "a guess, made by putting other elements into another crystal's structure, and relaxing or resizing it with learned potentials", "space_group": "C2/m", "cell": {"a": 13.684, "b": 8.685, "c": 10.794, "beta": 101.51}, "sites": [["Mg", "2a", 0, 0, 0], ["Th", "4i", 0.2051, 0, 0.4556], ["Th", "4i", 0.3133, 0, 0.978], ["Th", "8j", 0.0557, 0.2431, 0.7037], ["S", "2c", 0, 0, 0.5], ["S", "4i", 0.0603, 0, 0.2304], ["S", "4i", 0.2072, 0, 0.7201], ["S", "4i", 0.306, 0, 0.2455], ["S", "4i", 0.4776, 0, 0.8317], ["S", "8j", 0.1272, 0.303, 0.4706], ["S", "8j", 0.1332, 0.1948, 0.9655]]}}, "values": {"formation_energy_eV_per_atom": -2.267, "energy_above_hull_meV_per_atom": 0, "cohesive_energy_eV_per_atom": 6.09, "band_gap_eV": 2.16, "gap_is_direct": false, "least_direct_gap_eV": 2.23, "density_g_per_cm3": 6.37, "volume_Å3_per_atom": 24.3, "magnetic_order": "none", "formation_energy_with_spin_orbit_eV_per_atom": -2.265, "band_gap_with_spin_orbit_eV": 2.11, "least_direct_gap_with_spin_orbit_eV": 2.16, "dimensions_of_bonding": 3, "is_polar": false, "nearest_neighbours_Å": {"Mg–S": 2.46, "Th–S": 2.79}, "neighbours": {"Mg": "6 S (2 at 2.46 and 4 at 2.59 Å) [MgS₆ octahedron, angles 81 to 99°]", "Th1": "8 S at 2.83 to 2.96 Å", "Th2": "8 S at 2.79 to 3.21 Å", "Th3": "8 S at 2.83 to 3.05 Å", "S1": "6 Th (2 at 2.96 and 4 at 3.05 Å)", "S2 and S7": "1 Mg at 2.46 to 2.59 Å and 3 Th at 2.79 to 2.97 Å", "S3, S4 and S6": "4 Th at 2.85 to 2.94 Å", "S5": "4 Th (2 at 2.91, 1 at 2.98 and 1 at 3.21 Å)"}, "lowest_mixture_of_other_formulas": [{"formula": "ThS2", "space_group": "Fm-3m", "share_of_atoms": 0.923, "formation_energy_eV_per_atom": -2.315, "structure_is_from": "Alexandria"}, {"formula": "MgS", "space_group": "Fm-3m", "share_of_atoms": 0.077, "formation_energy_eV_per_atom": -1.677, "structure_is_from": "the Materials Project"}], "energy_above_that_mixture_meV_per_atom": -2}, "notes_on_the_results": {"notes": ["Through its 6 S, Mg shares edges with 6 Th, and corners with 6 Th. Through its 8 S, Th1 shares faces with 4 Th, edges with 4 Th, and corners with 1 Mg and 5 Th. Through its 8 S, Th2 shares faces with 2 Th, edges with 1 Mg and 5 Th, and corners with 2 Mg and 4 Th. Through its 8 S, Th3 shares faces with 5 Th, edges with 1 Mg and 3 Th, and corners with 3 Th.", "The ThS₂ in the mixture lies 13 meV per atom below a measured form, which is in space group Pnma (COD 7222862).", "The relaxed crystal is itself among the listed phases, one built by analogy with a form of ScU₈S₁₇.", "No moments survive from a start with parallel spins.", "The band gap is indirect, from Γ to a point near k = (0, 0.57, 0). The least direct gap lies at Γ. Here k is in the reciprocal axes of the conventional cell."]}, "run_times": {"relaxation_and_ground_state": ["The learned potential PET-MAD, first guess at the structure, which DFT may not use (26 atoms): 8 s on 4 vCPUs (AMD EPYC).", "Our DFT code, r²SCAN single point, 2 runs (26 atoms): 9 s (72 k-points) and 20 s (18 k-points, spin-polarised) on 16 vCPUs.", "Our DFT code, r²SCAN single point (26 atoms, 15 k-points): 18 s on 4 vCPUs (Intel Xeon).", "Our DFT code, r²SCAN relaxation (26 atoms, 18 k-points, 5 steps): 7 s on 16 vCPUs (AMD EPYC).", "Our DFT code, r²SCAN single point with band energies, 2 runs (26 atoms, 18 k-points): 29 s (bands at 50 k-points) and 41 s (bands at 15 k-points) on 16 vCPUs (Intel Xeon).", "Our DFT code, r²SCAN+SOC single point with band energies (26 atoms, 15 k-points, bands at 10 k-points): 35 s on 16 vCPUs (Intel Xeon).", "Together these used 39 vCPU-minutes."]}}